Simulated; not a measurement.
{"formula": "Ag2CuBr2Cl", "space_group": "Cmc2_1", "property": "relaxed structure and formation energy", "method": {"name": "r²SCAN+rVV10", "program": "dft"}, "notes": ["A learned potential took the relaxation's first steps, and DFT finished it. No distortion of lower symmetry was looked for, except any that an order of spins or orbitals brings, so the crystal may be unstable against one.", "The hull is built from a list of measured and predicted phases of these elements, in the same method. Most of those were relaxed by a learned potential and then loosely by DFT, which in a few left the potential's cell as it was.", "In our tests the cohesive energies of 22 transition metals missed by 0.4 eV per atom on average, and a compound carries its elements' errors in proportion.", "The formation energy is relative to fcc Ag, fcc Cu, solid Br₂ and Cl₂ molecules.", "Our list of phases has no other structure of this formula, so none was compared.", "r²SCAN binds monovalent Cu in halides too weakly against divalent Cu and the metal, by 0.3 to 0.5 eV for each Cu atom in our tests against measurement. So it makes the real CuCl, CuBr and CuI unstable, and halides with less Cu too stable.", "r²SCAN+rVV10 puts Cu's and Ag's filled d levels too high, so such a compound's gap is typically 1 to 2 eV too narrow, and can close."], "caution": "Some of these results are doubtful; see the notes after them.", "structure": {"cell": {"a": 14.43, "b": 6.642, "c": 5.668}, "sites": [["Ag", "8b", 0.1637, 0.086, 0], ["Cu", "4a", 0, 0.4369, 0.4489], ["Br", "8b", 0.1561, 0.3067, 0.589], ["Cl", "4a", 0, 0.2461, 0.1049]], "relaxed_in": "r²SCAN+rVV10", "before_relaxation": {"source": "a calculated one from the Alexandria database", "space_group": "Cmc2_1", "cell": {"a": 12.955, "b": 7.368, "c": 6.833}, "sites": [["Ag", "8b", 0.1595, 0.1754, 0], ["Cu", "4a", 0, 0.3549, 0.476], ["Br", "8b", 0.1526, 0.1837, 0.5978], ["Cl", "4a", 0, 0.3632, 0.1355]]}}, "values": {"formation_energy_eV_per_atom": -0.445, "energy_above_hull_meV_per_atom": 57, "cohesive_energy_eV_per_atom": 2.9, "band_gap_eV": 0.68, "gap_is_direct": false, "least_direct_gap_eV": 0.92, "density_g_per_cm3": 5.8, "volume_Å3_per_atom": 22.63, "magnetic_order": "none", "dimensions_of_bonding": 3, "is_polar": true, "nearest_neighbours_Å": {"Cu–Cl": 2.28, "Cu–Br": 2.54, "Ag–Cl": 2.66}, "neighbours": {"Ag": "1 Cl at 2.66 Å, 3 Br (1 at 2.66, 1 at 2.74 and 1 at 2.75 Å) and 2 Ag at 3.06 Å [AgClBr₃, with angles of 87 to 134°]", "Cu": "2 Cl at 2.28 and 2.33 Å, 2 Br at 2.54 Å and 2 Cu at 2.96 Å [CuCl₂Br₂, with angles of 94, 101, 125 and 146°]", "Br": "1 Cu at 2.54 Å and 3 Ag (1 at 2.66, 1 at 2.74 and 1 at 2.75 Å)", "Cl": "2 Cu at 2.28 and 2.33 Å (80° apart) and 2 Ag at 2.66 Å"}, "shortest_distances_of_other_pairs_Å": {"Ag–Cu": 3.96}, "lowest_mixture_of_other_formulas": [{"formula": "AgBr", "space_group": "Fm-3m", "share_of_atoms": 0.667, "formation_energy_eV_per_atom": -0.436, "structure_is_from": "the Materials Project"}, {"formula": "Cu3Cl4", "space_group": "I-42m", "share_of_atoms": 0.292, "formation_energy_eV_per_atom": -0.725, "structure_is_from": "OQMD"}, {"formula": "Cu", "share_of_atoms": 0.042}], "energy_above_that_mixture_meV_per_atom": 57}, "notes_on_the_results": {"notes": ["With a gap as narrow as this crystal's, r²SCAN+rVV10 can put the wrong valley lowest, as it does in Ge.", "The crystal's relaxation moved far from the starting structure.", "Through its 3 Br and 1 Cl, Ag shares corners with 7 Ag (Ag–Br/Cl–Ag 69 to 125°) and 5 Cu. Through its 2 Br and 2 Cl, Cu shares corners with 10 Ag and 2 Cu (Cu–Cl–Cu 80°).", "No lower state came from starting with parallel or opposed spins.", "The band gap is indirect, from a point near k = (1, 0.25, 0) to Γ. The least direct gap lies at a point near k = (0.14, 0, 0). Here k is in the reciprocal axes of the conventional cell."], "on_the_method": {"known_error": "On compounds with a large volume per atom in our tests, it missed measured formation enthalpies by 0.06 eV per atom and volumes by 1.7% on average. Its competing phases and elements may have used any of our builds. Put on one zero, their energies agreed within 0.13 meV per atom in nine of ten, but about one magnetic run in fifty ended in another state."}}, "run_times": {"relaxation_and_ground_state": ["The learned potential PET-MAD, first guess at the structure, which DFT may not use (12 atoms): 11 s on 4 vCPUs (Intel Xeon).", "r²SCAN+rVV10 single point, 5 runs (12 atoms): from 11 s (48 k-points, light settings) to 36 s (192 k-points) on 4 vCPUs (Intel Xeon), summing to 2.1 min.", "r²SCAN+rVV10 relaxation, 2 runs (12 atoms): 12 s (80 k-points, 2 steps) and 35 s (72 k-points, 14 steps) on 16 vCPUs (Intel Xeon).", "r²SCAN+rVV10 single point with band energies (12 atoms, 96 k-points, bands at 96 k-points): 20 s on 16 vCPUs (Intel Xeon).", "r²SCAN+rVV10 single point with band energies, 2 runs (12 atoms, 96 k-points): 21 s (bands at 7 k-points) and 27 s (bands at 11 k-points) on 4 vCPUs (Intel Xeon).", "Together these used 30 vCPU-minutes."]}}